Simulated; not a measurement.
{"series": "F going under Mo(321)", "what_changes": "the coverage", "about": "These values are gathered from the members' own records, and the series may have further members that aren't given here. A pair of members is compared in the methods that have both. The methods disagree on it if two put it in opposite orders, each by more than any stated margin, and it's otherwise too close to tell if one is within that margin. Signs are counted likewise. A percentage is null where the mean size is within the margin. Agreement between methods doesn't show that they're right.", "quantities": [{"quantity": "the shallow state's energy over that on the face, in eV", "methods_and_checks": ["Plane-wave PAW DFT in VASP 6.6.1, with its usual datasets at 450 eV. rev-vdW-DF2 made the structures, from the proposals of the learned potential PET-MAD. RPBE, BEEF-vdW and r²SCAN+rVV10 are single points on those, with all lengths scaled to each one's own lattice. The face is an ideal one, in a small cell with no other defect, and energies are electronic unless they say otherwise. The shallow zone is the first 2 to 3 Å under the face, and the deep one the next as many. The values are for one atom going under, while any others stay on the face. Our check against measurements, mostly quoted ones, had only lone atoms in pure metals, with no halogen and only two on a lattice site. It added the interstitials' zero-point energies. For the deepest H's energy against the enthalpy of solution in the bulk, in 14 cases (H), rev-vdW-DF2 was off by a mean 0.11 eV (24% of their mean size), and by 21% in the changes between them, which met our mark. The first figure is 42% in RPBE, 52% in BEEF-vdW and 23% in r²SCAN+rVV10. For the face's state against the deepest, beside the enthalpy of segregation, in 15 cases (C, S, Si and H), rev-vdW-DF2 was off by a mean 0.29 eV (23% of their mean size), and by 56% in the changes between them, which missed our mark. The first figure is 25% in RPBE, 25% in BEEF-vdW and 30% in r²SCAN+rVV10. Those on a lattice site were off by 0.70 eV (50%) and 0.75 eV (79%), against measurements that we had marked beforehand as weak. For the barriers against measured ones, most of which are of diffusion in the bulk and were set beside the inner hop's, in 15 cases (C, H, N and O), rev-vdW-DF2 was off by a mean 0.24 eV (18% of their mean size), and by 34% in the changes between them, which missed our mark. The first figure is 17% in RPBE, 19% in BEEF-vdW and 19% in r²SCAN+rVV10."], "members": [{"member": "1.8 on each nm²", "note": "The shallow state has one of the film's atoms 1.3 Å off its site, so its energy includes that rearrangement.", "rev-vdW-DF2": 5.35, "RPBE": 5.64, "BEEF-vdW": 5.51, "r²SCAN+rVV10": 5.6}, {"member": "5.4 on each nm²", "rev-vdW-DF2": 5.4, "RPBE": 5.58, "BEEF-vdW": 5.44, "r²SCAN+rVV10": 5.56}, {"member": "10.8 on each nm²", "note": "The top before the shallow state isn't on PET-MAD's lowest route, which gave none in DFT, so it may be too high. Its highest saddle lay under one of the two states.", "rev-vdW-DF2": 4.73, "RPBE": 4.78, "BEEF-vdW": 4.75, "r²SCAN+rVV10": 4.94}], "agreement": {"margin": 0.05, "all methods": {"on_each_member's_sign": {"agree": 3, "disagree": 0}, "on_each_pair's_order": {"agree": 2, "disagree": 0, "too_close_to_tell": 1}}, "RPBE against rev-vdW-DF2": {"on_each_member's_sign": {"agree": 3, "disagree": 0}, "on_each_pair's_order": {"agree": 2, "disagree": 0, "too_close_to_tell": 1}, "mean_difference": 0.173, "mean_absolute_difference_as_percent_of_the_mean_size": 3.4, "mean_absolute_difference_in_changes_between_members_as_percent_of_their_mean_size": 35.8}, "BEEF-vdW against rev-vdW-DF2": {"on_each_member's_sign": {"agree": 3, "disagree": 0}, "on_each_pair's_order": {"agree": 2, "disagree": 0, "too_close_to_tell": 1}, "mean_difference": 0.0733, "mean_absolute_difference_as_percent_of_the_mean_size": 1.4, "mean_absolute_difference_in_changes_between_members_as_percent_of_their_mean_size": 20.9}, "r²SCAN+rVV10 against rev-vdW-DF2": {"on_each_member's_sign": {"agree": 3, "disagree": 0}, "on_each_pair's_order": {"agree": 2, "disagree": 0, "too_close_to_tell": 1}, "mean_difference": 0.207, "mean_absolute_difference_as_percent_of_the_mean_size": 4.0, "mean_absolute_difference_in_changes_between_members_as_percent_of_their_mean_size": 13.4}}}, {"quantity": "the deep state's energy over that on the face, in eV", "methods_and_checks": ["Plane-wave PAW DFT in VASP 6.6.1, with its usual datasets at 450 eV. rev-vdW-DF2 made the structures, from the proposals of the learned potential PET-MAD. RPBE, BEEF-vdW and r²SCAN+rVV10 are single points on those, with all lengths scaled to each one's own lattice. The face is an ideal one, in a small cell with no other defect, and energies are electronic unless they say otherwise. The shallow zone is the first 2 to 3 Å under the face, and the deep one the next as many. The values are for one atom going under, while any others stay on the face. Our check against measurements, mostly quoted ones, had only lone atoms in pure metals, with no halogen and only two on a lattice site. It added the interstitials' zero-point energies. For the deepest H's energy against the enthalpy of solution in the bulk, in 14 cases (H), rev-vdW-DF2 was off by a mean 0.11 eV (24% of their mean size), and by 21% in the changes between them, which met our mark. The first figure is 42% in RPBE, 52% in BEEF-vdW and 23% in r²SCAN+rVV10. For the face's state against the deepest, beside the enthalpy of segregation, in 15 cases (C, S, Si and H), rev-vdW-DF2 was off by a mean 0.29 eV (23% of their mean size), and by 56% in the changes between them, which missed our mark. The first figure is 25% in RPBE, 25% in BEEF-vdW and 30% in r²SCAN+rVV10. Those on a lattice site were off by 0.70 eV (50%) and 0.75 eV (79%), against measurements that we had marked beforehand as weak. For the barriers against measured ones, most of which are of diffusion in the bulk and were set beside the inner hop's, in 15 cases (C, H, N and O), rev-vdW-DF2 was off by a mean 0.24 eV (18% of their mean size), and by 34% in the changes between them, which missed our mark. The first figure is 17% in RPBE, 19% in BEEF-vdW and 19% in r²SCAN+rVV10."], "members": [{"member": "1.8 on each nm²", "note": "The shallow state has one of the film's atoms 1.3 Å off its site, so its energy includes that rearrangement.", "rev-vdW-DF2": 5.94, "RPBE": 6.17, "BEEF-vdW": 6.06, "r²SCAN+rVV10": 6.13}, {"member": "5.4 on each nm²", "rev-vdW-DF2": 5.85, "RPBE": 6.03, "BEEF-vdW": 5.91, "r²SCAN+rVV10": 6.08}, {"member": "10.8 on each nm²", "note": "The top before the shallow state isn't on PET-MAD's lowest route, which gave none in DFT, so it may be too high. Its highest saddle lay under one of the two states.", "rev-vdW-DF2": 5.2, "RPBE": 5.25, "BEEF-vdW": 5.25, "r²SCAN+rVV10": 5.39}], "agreement": {"margin": 0.05, "all methods": {"on_each_member's_sign": {"agree": 3, "disagree": 0}, "on_each_pair's_order": {"agree": 2, "disagree": 0, "too_close_to_tell": 1}}, "RPBE against rev-vdW-DF2": {"on_each_member's_sign": {"agree": 3, "disagree": 0}, "on_each_pair's_order": {"agree": 3, "disagree": 0}, "mean_difference": 0.153, "mean_absolute_difference_as_percent_of_the_mean_size": 2.7, "mean_absolute_difference_in_changes_between_members_as_percent_of_their_mean_size": 24.3}, "BEEF-vdW against rev-vdW-DF2": {"on_each_member's_sign": {"agree": 3, "disagree": 0}, "on_each_pair's_order": {"agree": 3, "disagree": 0}, "mean_difference": 0.0767, "mean_absolute_difference_as_percent_of_the_mean_size": 1.4, "mean_absolute_difference_in_changes_between_members_as_percent_of_their_mean_size": 9.5}, "r²SCAN+rVV10 against rev-vdW-DF2": {"on_each_member's_sign": {"agree": 3, "disagree": 0}, "on_each_pair's_order": {"agree": 2, "disagree": 0, "too_close_to_tell": 1}, "mean_difference": 0.203, "mean_absolute_difference_as_percent_of_the_mean_size": 3.6, "mean_absolute_difference_in_changes_between_members_as_percent_of_their_mean_size": 5.4}}}, {"quantity": "the barrier from the face to the shallow state, in eV", "methods_and_checks": ["Plane-wave PAW DFT in VASP 6.6.1, with its usual datasets at 450 eV. rev-vdW-DF2 made the structures, from the proposals of the learned potential PET-MAD. RPBE, BEEF-vdW and r²SCAN+rVV10 are single points on those, with all lengths scaled to each one's own lattice. The face is an ideal one, in a small cell with no other defect, and energies are electronic unless they say otherwise. The shallow zone is the first 2 to 3 Å under the face, and the deep one the next as many. The values are for one atom going under, while any others stay on the face. Our check against measurements, mostly quoted ones, had only lone atoms in pure metals, with no halogen and only two on a lattice site. It added the interstitials' zero-point energies. For the deepest H's energy against the enthalpy of solution in the bulk, in 14 cases (H), rev-vdW-DF2 was off by a mean 0.11 eV (24% of their mean size), and by 21% in the changes between them, which met our mark. The first figure is 42% in RPBE, 52% in BEEF-vdW and 23% in r²SCAN+rVV10. For the face's state against the deepest, beside the enthalpy of segregation, in 15 cases (C, S, Si and H), rev-vdW-DF2 was off by a mean 0.29 eV (23% of their mean size), and by 56% in the changes between them, which missed our mark. The first figure is 25% in RPBE, 25% in BEEF-vdW and 30% in r²SCAN+rVV10. Those on a lattice site were off by 0.70 eV (50%) and 0.75 eV (79%), against measurements that we had marked beforehand as weak. For the barriers against measured ones, most of which are of diffusion in the bulk and were set beside the inner hop's, in 15 cases (C, H, N and O), rev-vdW-DF2 was off by a mean 0.24 eV (18% of their mean size), and by 34% in the changes between them, which missed our mark. The first figure is 17% in RPBE, 19% in BEEF-vdW and 19% in r²SCAN+rVV10."], "members": [{"member": "1.8 on each nm²", "note": "The shallow state has one of the film's atoms 1.3 Å off its site, so its energy includes that rearrangement.", "rev-vdW-DF2": 5.71, "RPBE": 5.98, "BEEF-vdW": 5.84, "r²SCAN+rVV10": 5.92}, {"member": "10.8 on each nm²", "note": "The top before the shallow state isn't on PET-MAD's lowest route, which gave none in DFT, so it may be too high. Its highest saddle lay under one of the two states.", "rev-vdW-DF2": 5.0, "RPBE": 5.06, "BEEF-vdW": 5.03, "r²SCAN+rVV10": 5.27}], "agreement": {"margin": 0.05, "all methods": {"on_each_member's_sign": {"agree": 2, "disagree": 0}, "on_each_pair's_order": {"agree": 1, "disagree": 0}}, "RPBE against rev-vdW-DF2": {"on_each_member's_sign": {"agree": 2, "disagree": 0}, "on_each_pair's_order": {"agree": 1, "disagree": 0}, "mean_difference": 0.165, "mean_absolute_difference_as_percent_of_the_mean_size": 3.1, "mean_absolute_difference_in_changes_between_members_as_percent_of_their_mean_size": 29.6}, "BEEF-vdW against rev-vdW-DF2": {"on_each_member's_sign": {"agree": 2, "disagree": 0}, "on_each_pair's_order": {"agree": 1, "disagree": 0}, "mean_difference": 0.08, "mean_absolute_difference_as_percent_of_the_mean_size": 1.5, "mean_absolute_difference_in_changes_between_members_as_percent_of_their_mean_size": 14.1}, "r²SCAN+rVV10 against rev-vdW-DF2": {"on_each_member's_sign": {"agree": 2, "disagree": 0}, "on_each_pair's_order": {"agree": 1, "disagree": 0}, "mean_difference": 0.24, "mean_absolute_difference_as_percent_of_the_mean_size": 4.5, "mean_absolute_difference_in_changes_between_members_as_percent_of_their_mean_size": 8.5}}}, {"quantity": "the barrier from the shallow state to the deep state, in eV", "methods_and_checks": ["Plane-wave PAW DFT in VASP 6.6.1, with its usual datasets at 450 eV. rev-vdW-DF2 made the structures, from the proposals of the learned potential PET-MAD. RPBE, BEEF-vdW and r²SCAN+rVV10 are single points on those, with all lengths scaled to each one's own lattice. The face is an ideal one, in a small cell with no other defect, and energies are electronic unless they say otherwise. The shallow zone is the first 2 to 3 Å under the face, and the deep one the next as many. The values are for one atom going under, while any others stay on the face. Our check against measurements, mostly quoted ones, had only lone atoms in pure metals, with no halogen and only two on a lattice site. It added the interstitials' zero-point energies. For the deepest H's energy against the enthalpy of solution in the bulk, in 14 cases (H), rev-vdW-DF2 was off by a mean 0.11 eV (24% of their mean size), and by 21% in the changes between them, which met our mark. The first figure is 42% in RPBE, 52% in BEEF-vdW and 23% in r²SCAN+rVV10. For the face's state against the deepest, beside the enthalpy of segregation, in 15 cases (C, S, Si and H), rev-vdW-DF2 was off by a mean 0.29 eV (23% of their mean size), and by 56% in the changes between them, which missed our mark. The first figure is 25% in RPBE, 25% in BEEF-vdW and 30% in r²SCAN+rVV10. Those on a lattice site were off by 0.70 eV (50%) and 0.75 eV (79%), against measurements that we had marked beforehand as weak. For the barriers against measured ones, most of which are of diffusion in the bulk and were set beside the inner hop's, in 15 cases (C, H, N and O), rev-vdW-DF2 was off by a mean 0.24 eV (18% of their mean size), and by 34% in the changes between them, which missed our mark. The first figure is 17% in RPBE, 19% in BEEF-vdW and 19% in r²SCAN+rVV10."], "members": [{"member": "1.8 on each nm²", "note": "The shallow state has one of the film's atoms 1.3 Å off its site, so its energy includes that rearrangement.", "rev-vdW-DF2": 0.84, "RPBE": 0.72, "BEEF-vdW": 0.75, "r²SCAN+rVV10": 0.74}, {"member": "10.8 on each nm²", "note": "The top before the shallow state isn't on PET-MAD's lowest route, which gave none in DFT, so it may be too high. Its highest saddle lay under one of the two states.", "rev-vdW-DF2": 0.78, "RPBE": 0.71, "BEEF-vdW": 0.78, "r²SCAN+rVV10": 0.82}], "agreement": {"margin": 0.05, "all methods": {"on_each_member's_sign": {"agree": 2, "disagree": 0}, "on_each_pair's_order": {"agree": 0, "disagree": 1}}, "RPBE against rev-vdW-DF2": {"on_each_member's_sign": {"agree": 2, "disagree": 0}, "on_each_pair's_order": {"agree": 0, "disagree": 0, "too_close_to_tell": 1}, "mean_difference": -0.095, "mean_absolute_difference_as_percent_of_the_mean_size": 11.7, "mean_absolute_difference_in_changes_between_members_as_percent_of_their_mean_size": 83.3}, "BEEF-vdW against rev-vdW-DF2": {"on_each_member's_sign": {"agree": 2, "disagree": 0}, "on_each_pair's_order": {"agree": 0, "disagree": 0, "too_close_to_tell": 1}, "mean_difference": -0.045, "mean_absolute_difference_as_percent_of_the_mean_size": 5.6, "mean_absolute_difference_in_changes_between_members_as_percent_of_their_mean_size": 150.0}, "r²SCAN+rVV10 against rev-vdW-DF2": {"on_each_member's_sign": {"agree": 2, "disagree": 0}, "on_each_pair's_order": {"agree": 0, "disagree": 1}, "mean_difference": -0.03, "mean_absolute_difference_as_percent_of_the_mean_size": 8.6, "mean_absolute_difference_in_changes_between_members_as_percent_of_their_mean_size": 233.3}}}]}